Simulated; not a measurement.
{"material": "amorphous Ni₆₆B₁₅P₁₁Si₈", "nominal_atomic_percent": {"B": 15.0, "Ni": 66.0, "P": 11.0, "Si": 8.0}, "how_its_cells_were_made": "The learned potential PET-MAD-S 1.6 cooled 6 melts of about 100 atoms (starting temperature 2400 to 2700 K) at 67 to 73 K/ps, with its pressure corrected to DFT's, to 45% of their starting temperature, and then to 300 K in a few ps. VASP, in r²SCAN at one k-point, without spin, then relaxed each glass's atoms and volume at 0 K. So fast a quench leaves more disorder than a real glass has, and the composition may really crystallise or unmix.", "cell": "Number 4 of 6. One cell's values scatter about the glass's.", "atoms_in_the_cell": {"B": 15, "Ni": 66, "P": 11, "Si": 8}, "structure": {"method": "A learned potential's quench, relaxed in r²SCAN by VASP.", "cubic_cell_side_angstrom": 10.075, "positions_angstrom": {"B": [[9.35, 4.68, 5.25], [9.52, 2.75, 3.21], [7.06, 1.48, 5.84], [0.95, 6.25, 7.02], [7.26, 5.49, 8.46], [7.98, 3.39, 0.73], [8.24, 9.93, 2.91], [7.98, 3.82, 7.85], [2.97, 8.62, 6.12], [4.89, 3.25, 10.07], [3.63, 7.76, 4.71], [6.16, 5.15, 2.84], [5.04, 7.81, 8.17], [9.61, 9.91, 1.73], [0.71, 2.3, 8.5]], "Ni": [[6.71, 1.53, 0.14], [5.91, 9.63, 8.33], [9.65, 8.35, 3.06], [7.68, 9.88, 6.66], [6.33, 0.03, 2.6], [9.74, 3.74, 1.47], [0.01, 0.57, 7.64], [3.83, 2.72, 1.51], [3.38, 9.07, 0.33], [1.37, 4.49, 8.19], [6.88, 7.21, 7.58], [1.54, 2.39, 2.55], [6.26, 7.66, 9.98], [1.26, 4.67, 5.83], [0.02, 6.71, 5.14], [10.01, 8.39, 0.56], [7.81, 3.43, 5.82], [9.81, 3.13, 7.0], [2.28, 1.13, 8.53], [5.0, 5.04, 1.23], [1.97, 7.08, 0.86], [3.86, 0.34, 2.49], [4.97, 8.31, 6.14], [3.11, 7.07, 8.71], [5.51, 2.61, 5.6], [3.44, 2.01, 4.56], [8.59, 1.61, 1.64], [8.97, 8.44, 8.33], [0.98, 2.41, 4.91], [6.72, 2.0, 7.73], [7.44, 8.5, 4.23], [7.84, 9.36, 0.81], [2.81, 6.6, 6.13], [1.5, 2.88, 0.09], [6.35, 3.19, 1.88], [8.06, 4.29, 3.5], [8.92, 4.89, 9.48], [6.14, 4.65, 7.06], [9.04, 5.57, 7.13], [3.49, 7.78, 2.7], [9.81, 6.21, 1.59], [0.4, 4.67, 3.58], [4.38, 3.16, 8.03], [5.99, 7.18, 2.32], [7.64, 6.06, 5.23], [3.81, 4.34, 5.74], [2.42, 4.93, 2.07], [9.91, 0.8, 3.52], [0.52, 6.69, 8.91], [6.64, 3.85, 9.44], [4.93, 6.3, 4.33], [9.77, 9.31, 5.42], [4.41, 1.26, 9.55], [5.24, 5.86, 8.91], [1.55, 9.55, 2.06], [1.22, 8.24, 7.0], [8.92, 2.47, 9.23], [1.8, 8.51, 4.48], [2.18, 0.43, 6.12], [3.26, 4.61, 9.78], [0.36, 0.69, 0.11], [3.52, 9.24, 7.87], [7.45, 5.43, 1.27], [4.57, 3.99, 3.44], [5.64, 0.34, 5.02], [7.58, 1.76, 3.88]], "P": [[1.1, 5.06, 0.24], [6.11, 4.57, 4.88], [8.47, 7.84, 6.22], [1.98, 0.54, 3.93], [5.27, 1.86, 3.29], [2.55, 1.08, 0.77], [5.25, 8.57, 3.85], [2.44, 4.0, 4.02], [3.55, 5.18, 7.67], [4.18, 6.93, 0.68], [8.41, 7.05, 10.0]], "Si": [[2.26, 2.72, 6.83], [4.48, 1.04, 7.06], [8.1, 0.41, 8.85], [5.54, 9.7, 0.58], [9.14, 1.4, 5.65], [8.16, 6.62, 3.09], [1.42, 8.93, 9.08], [1.36, 6.81, 3.08]]}}, "density": {"method": "The volume that VASP's r²SCAN gave after the learned potential's quench.", "known_error": "Against 31 measured amorphous metals it was 3% high on average, and its root-mean-square error in a change was 9%.", "g_per_cm3": 7.47}, "resistivity": {"method": "Calculated by the Kubo–Greenwood formula, in r²SCAN without spin, by our plane-wave PAW DFT code, at 500 eV on a shifted 3×3×3 mesh. The formula's delta function is broadened to a half-width of 0.1 eV at 1/e of its height. The conductivity is averaged over the axes. The structure is VASP's relaxed one, with no thermal motion, so the temperature enters only by the Fermi function. Spin–orbit coupling, localisation beyond the cell, and a real sample's impurities, voids and surfaces are left out.", "known_error": "It narrowly missed our bar on 93 measured amorphous metals with under 40% of Mn, Fe and Co. It was about 10% low on average, and the root-mean-square error of the logarithm was 26% (32% among films), against 53% for one constant. By a split made afterwards, the 71 that are based on transition metals give 21% against 28%, with 83% of clearly different pairs in the right order, where our bar is 85%. All ten that measure over 300 µΩ cm came out at 0.4 to 0.7 of that. Only one of the 93 held nitrogen, and none was a boride or phosphide of an early transition metal.", "at_300_k_microohm_cm": 147.0, "at_other_broadenings_microohm_cm": {"0.05 eV": 161.0, "0.2 eV": 151.0, "0.4 eV": 158.0}, "notes_on_the_results": {"cautions": ["Among the checked alloys that were calculated at 100 to 200 µΩ cm, one constant did as well as this method (22%), so a small difference from another such alloy may not be real."]}}, "density_of_states": {"method": "Our sums over the same levels, in r²SCAN without spin, by our plane-wave PAW DFT code, each broadened by exp(−x²/s²) with s = 0.15 eV, and counting both spins.", "known_error": "It wasn't checked against measurements. A measured Sommerfeld coefficient is larger than the bare one, by the electrons' coupling to vibrations and spins.", "at_the_fermi_level_per_ev_and_atom": 0.43}, "run_times": ["r²SCAN ground state and Kubo–Greenwood sums in our DFT code (100 atoms): 142 s on 16 vCPUs (AMD EPYC)."]}